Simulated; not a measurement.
{"formula": "BaGd2O4", "space_group": "Pnma", "property": "magnetic ordering temperature, exchange couplings and magnons", "method": {"name": "r²SCAN fit to collinear orders' energies, with a classical Monte Carlo", "program": "The DFT code and UppASD 6.0.2", "known_error": "Our tests had too few crystals with such spins to give its error."}, "notes": ["These values belong to the calculated collinear order, which may well not be the real one, and another order would have others.", "The couplings are from the energies of collinear orders, with the relaxed crystal held. 25 runs were made, in cells of up to 56 atoms. The k-meshes have 12 to 24 points.", "The model leaves out anisotropy, which can hold a collinear order against a small gain.", "The Curie–Weiss temperature is much rougher than an ordering temperature, and can have the wrong sign where couplings compete.", "A coupling's neighbours are the number of such pairs that an atom of its first site has, on average.", "With the same couplings, quantum spins S would have mean-field and Curie–Weiss temperatures (S + 1)/S times as large as these classical ones.", "The model leaves out the spins' dipolar energy, which matters where they order at a few kelvin.", "An element's sites are numbered as they come in the structure.", "The remaining notes are on the crystal's structure and ground state.", "The gap in r²SCAN is typically 20 to 30% too narrow, by our tests.", "r²SCAN can choose the wrong magnetic order, or give one to a crystal that really has none."], "caution": "Some of these results are doubtful; see the notes after them.", "structure": {"cell": {"a": 10.5, "b": 3.514, "c": 12.259}, "sites": [["Ba", "4c", 0.2475, 0.25, 0.1483], ["Gd", "4c", 0.076, 0.25, 0.3887], ["Gd", "4c", 0.0773, 0.25, 0.8897], ["O", "4c", 0.071, 0.25, 0.575], ["O", "4c", 0.2897, 0.25, 0.8361], ["O", "4c", 0.3816, 0.25, 0.5187], ["O", "4c", 0.4826, 0.25, 0.2829]], "relaxed_in": "r²SCAN", "starting_structure": "a calculated one from the Materials Project"}, "values": {"neel_temperature_K": null, "mean_field_temperature_K": null, "curie_weiss_temperature_K": -19, "model_keeps_the_order": false, "magnon_bandwidth_meV": null, "mean_spins_with_what_they_induce_μB": {"Gd1": 7.0, "Gd2": 7.0}, "chief_couplings": [{"pair": "Gd1–Gd1", "distance_Å": 3.51, "neighbours": 2, "spins": "parallel", "J_meV": -0.69}, {"pair": "Gd1–Gd1", "distance_Å": 3.62, "neighbours": 2, "spins": "opposed", "J_meV": -1.25}, {"pair": "Gd1–Gd1", "distance_Å": 6.25, "neighbours": 2, "spins": "parallel", "J_meV": 0.01}, {"pair": "Gd2–Gd2", "distance_Å": 3.51, "neighbours": 2, "spins": "parallel", "J_meV": -0.88}, {"pair": "Gd2–Gd2", "distance_Å": 3.61, "neighbours": 2, "spins": "opposed", "J_meV": -1.29}, {"pair": "Gd2–Gd2", "distance_Å": 6.27, "neighbours": 2, "spins": "parallel", "J_meV": 0.01}, {"pair": "Gd1–Gd2", "distance_Å": 4.04, "neighbours": 2, "spins": "opposed", "J_meV": -0.24}, {"pair": "Gd1–Gd2", "distance_Å": 4.16, "neighbours": 2, "spins": "opposed", "J_meV": -0.14}, {"pair": "Gd1–Gd2", "distance_Å": 6.14, "neighbours": 1, "spins": "parallel", "J_meV": 0.04}, {"pair": "Gd1–Gd2", "distance_Å": 6.89, "neighbours": 2, "spins": "parallel", "J_meV": 0.0}, {"pair": "Gd1–Gd2", "distance_Å": 7.08, "neighbours": 2, "spins": "parallel", "J_meV": 0.0}]}, "ground_state": {"method": "r²SCAN", "program": "dft", "energy_above_hull_meV_per_atom": 0, "magnetic_order": "antiferromagnetic"}, "notes_on_the_results": {"notes": ["They are fitted to E = −Σ J e·e over pairs of unit vectors, so a positive J favours parallel spins. There are 16 couplings, out to 7.1 Å, which take in those of longer bonds. Of the couplings, 5 are too small to tell from none, and taken as none. The fit has no separate term for 4 bonds within that reach. The fit misses the energies by 0.00 meV per spin, where those energies span 3.3 meV per spin.", "All of one atom's couplings add up to: Gd1 +1.92, Gd2 +1.62 meV. In such a sum each counts as positive where it favours this order. In the model, parallel spins lie 3.3 meV per spin above this order, with the structure held.", "Cooled in UppASD, the model ends in a spiral or canted state, 0.35 meV per spin below this order. That gain is 28.5% of the cooled state's energy. In that state the Gd2–Gd2 pairs at 3.51 Å that are parallel in this order have a mean cosine of −0.50, and the Gd1–Gd1 pairs at 3.51 Å that are parallel in this order have a mean cosine of −0.50.", "In a classical Monte Carlo (UppASD) the cooled state orders at 3.5 K, against 9.6 K in mean field. Since that state isn't the collinear order that was calculated, neither of its temperatures is given as a value.", "The remaining notes are on the crystal's structure and ground state.", "An estimate puts this formula's other structure higher. It rests on a stored DFT result in the DFT code's r²SCAN."]}, "run_times": {"this_property": ["r²SCAN single point, 7 runs (28 atoms, 24 k-points, spin-polarised): 66 s to 3.9 min each on 4 vCPUs, summing to 17 min.", "r²SCAN single point, 18 runs (spin-polarised): from 43 s (28 atoms, 24 k-points) to 3.2 min (56 atoms, 12 k-points) on 16 vCPUs, summing to 33 min.", "UppASD, classical Heisenberg Monte Carlo temperature scan with the model's ground state (8 spins and 60 couplings per cell, supercells of some thousands of spins): 37 s on 16 vCPUs (AMD EPYC).", "Together these used 10 vCPU-hours."]}}